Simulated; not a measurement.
{"formula": "LuTaO4", "space_group": "I4_1/a", "property": "point defect", "of": {"defect": "interstitial Lu"}, "method": {"name": "HSE06 supercell at one k-point, with the atoms held where r²SCAN left them after a search in PBEsol, and corrected for its size", "program": "VASP 6.6.1, with our DFT code for the band gap and the permittivities, and pydefect 0.10.1 for the correction"}, "notes": ["Charges from +3 to −1 were calculated, in a supercell of 60 atoms whose images lie 9.7 Å apart. There, at one mean-value k-point, away from Γ, VASP relaxed twelve defect structures with PBEsol, and then, with r²SCAN, the best at each charge that the defect held. A relaxation stops, often at its first step in the second functional, once it is predicted to gain under 4 meV more in the first or 8 meV in the second, and that gain is counted. One that runs out of steps may have up to 50 meV left. The size correction (after Kumagai and Oba) uses a static permittivity of 16 to 25 by axis.", "Each charge's spin was chosen at a k-point that splits degenerate levels, and in PBEsol unless another came close there, so a higher one may be the true one. Only its likeliest places were calculated, so a lower one may have been missed. Only the nearest neighbours are listed, so longer bonds may be left out.", "The remaining notes are on the crystal's structure and ground state.", "In a wide-gap oxide of Ti, V, Nb, Ta, Mo or W, the gap in r²SCAN is typically 0 to 15% below the measured edge of absorption, by our tests."], "values": {"host_band_gap_eV": 6.01, "stable_charges": [3, 2, 1, 0, -1], "transition_levels": [{"charges": "+3/+2", "above_valence_band_eV": 4.36, "below_conduction_band_eV": 1.65}, {"charges": "+2/+1", "above_valence_band_eV": 4.48, "below_conduction_band_eV": 1.52}, {"charges": "+1/0", "above_valence_band_eV": 4.69, "below_conduction_band_eV": 1.32}, {"charges": "0/-1", "above_valence_band_eV": 5.4, "below_conduction_band_eV": 0.61}]}, "structure": {"origin_choice": 2, "cell": {"a": 5.134, "c": 10.794}, "sites": [["Lu", "4a", 0, 0.25, 0.125], ["Ta", "4b", 0, 0.25, 0.625], ["O", "16f", 0.1848, 0.0007, 0.2834]], "relaxed_in": "r²SCAN", "starting_structure": "a guess, made by putting other elements into another crystal's structure, and relaxing or resizing it with learned potentials"}, "ground_state": {"method": "r²SCAN", "program": "our DFT code", "energy_above_hull_meV_per_atom": 14, "magnetic_order": "none"}, "notes_on_the_results": {"notes": ["VASP then ran HSE06 on five of the defect's structures and on the perfect cell, with the atoms held. Those are the states that were stable in r²SCAN or might become so, and the hybrid hasn't tested any other charge. The valence-band top is the perfect cell's highest level, moved by r²SCAN's step from its k-point to the true top, and the gap of 6.0 eV is HSE06's by our DFT code. These values leave out spin–orbit coupling, which narrows the ground state's gap by 0.05 eV.", "As the Fermi level rises through the gap, the defect's charge goes from +3 to +2, then +1, then 0, then −1. (+3/+2) lies 4.36 eV above the valence-band top and 1.65 eV below the conduction-band bottom. (+2/+1) lies 4.48 eV above the valence-band top and 1.52 eV below the conduction-band bottom. (+1/0) lies 4.69 eV above the valence-band top and 1.32 eV below the conduction-band bottom. (0/−1) lies 5.40 eV above the valence-band top and 0.61 eV below the conduction-band bottom.", "Counting from the valence-band top, the study from r²SCAN's energies, in the same gap, has (+3/+2) at 4.19 eV; (+2/+1) at 4.34 eV; (+1/0) at 4.62 eV; (0/−1) at 5.18 eV.", "At a charge of +3, it has 6 O at 2.11 to 2.18 Å. At a charge of +2, with one unpaired electron and 63% of the atoms' spin on one Lu and two Ta, it has 8 O at 2.16 to 2.53 Å. At a charge of +1, it has 8 O at 2.20 to 2.49 Å. At a charge of 0, with one unpaired electron and 67% of the atoms' spin on one Ta, it has 8 O at 2.25 to 2.54 Å. At a charge of −1, it has 8 O at 2.25 to 2.57 Å and 1 Ta at 2.72 Å.", "The charges +2 and +1 are stable by 0.10 eV at most, which is within this method's error, so they may not all be stable. In the study in r²SCAN, the last electron at a charge of −1 is bound hardly more deeply, if at all, than one that traps itself in the perfect crystal, which gains 0.82 eV with its self-interaction avoided. So it may belong or pass to the host, and that charge may not be stable. In such a compound of Ta, HSE06's gap may be too wide as well as too narrow, and the levels' depths err with it.", "The remaining notes are on the crystal's structure and ground state.", "The crystal lies 14 meV per atom above another structure of this formula, one from the Materials Project in space group P2/c."], "on_the_method": {"known_error": "This sort of defect wasn't checked systematically, but donors' levels deeper than 0.1 eV were 0.3 eV from measured ones on average, and anion vacancies' 0.5 eV."}}, "run_times": {"this_property": ["Our DFT code, r²SCAN single point (12 atoms, 75 k-points): 9 s on 4 vCPUs (Intel Xeon).", "Our DFT code, HSE06 single point with band energies (12 atoms, 32 k-points, bands at 2 k-points): 15 s on 16 vCPUs (AMD EPYC).", "Our DFT code, r²SCAN single point with band energies (12 atoms, 128 k-points, bands at 4 k-points): 12 s on 4 vCPUs (Intel Xeon).", "Our DFT code, r²SCAN DFPT Γ-point phonons, permittivity and Born charges with their ground state (12 atoms, 75 k-points, further k-points of its own for the field's response): 17 s on 16 vCPUs (AMD EPYC).", "pydefect, finite-size charge corrections, 18 runs: 1 to 3 s each on 4 vCPUs, summing to 36 s.", "Its runs, timed or not, include those on the perfect crystal, and the semilocal search for the defect's structures."]}}